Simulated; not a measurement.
{"formula": "Ti4CrAu3", "space_group": "P4/mmm", "property": "magnetic moments under pressure", "method": {"name": "r²SCAN, from cells of slightly less and more volume with the shape and atoms relaxed, at 0 K", "program": "dft", "known_error": "In our tests of r²SCAN on three strongly magnetic metals, the net moment's fall with pressure was within 12% of the measured one in two of them, but three times too small in YFe₂, and in 29 crystals whose d ln m/d ln V was 1 or more, another meta-GGA found no magnetic order in half, and typically differed by a factor of two in the rest."}, "notes": ["The values leave out spin–orbit coupling.", "The remaining notes are on the crystal's structure and ground state.", "r²SCAN puts the magnetic metals Cr, Fe and Co too low in energy beside many of their compounds, so one that has been made can seem unstable, most of all where that element is among its competing phases.", "r²SCAN can give a metal moments that are too large, or that the real one lacks, and can choose the wrong order."], "caution": "The crystal's structure or ground state is in some doubt; see the notes after the results.", "structure": {"cell": {"a": 3.025, "c": 14.266}, "sites": [["Ti", "2g", 0, 0, 0.1054], ["Ti", "2g", 0, 0, 0.3678], ["Cr", "1c", 0.5, 0.5, 0], ["Au", "1d", 0.5, 0.5, 0.5], ["Au", "2h", 0.5, 0.5, 0.2312]], "relaxed_in": "r²SCAN", "starting_structure": "a calculated one from the Alexandria database"}, "values": {"log_moment_slope_with_log_volume": 4.44, "hydrostatic_bulk_modulus_GPa": 133}, "ground_state": {"method": "r²SCAN", "program": "dft", "energy_above_hull_meV_per_atom": 67, "magnetic_order": "antiferromagnetic", "kind_of_order_is_decided_in_this_method": false}, "notes_on_the_results": {"notes": ["With 2% less and more volume (steps of 0.02 in ln V), and the shape and atoms relaxed, in the same magnetic order, the pressure changes by +2.85 and −2.48 GPa, which is a bulk modulus of 133 GPa. Each 1% of volume changes a by 0.32% and c by 0.35%.", "The integral of the spin density's size, which is 0.63 μB per atom, changes by −8.23% when squeezed and by +9.52% when stretched, so d ln m/d ln V is 4.44.", "The remaining notes are on the crystal's structure and ground state.", "The magnetic order is undecided, since the lowest states are too close to rank with confidence."]}, "run_times": {"this_property": ["r²SCAN relaxation in a fixed cell, 5 runs (16 atoms, 338 k-points, spin-polarised): from 66 s (3 steps) to 3.0 min (4 steps) on 16 vCPUs (Intel Xeon), summing to 11 min."]}}